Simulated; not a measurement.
{"material": "amorphous Mg₀.₆Ti₀.₄O₁.₄ on Si", "family": "amorphous insulators on silicon, germanium and other cubic channels", "design": {"channel": "Si", "host": "Mg", "guest": "Ti", "share": 0.4, "nitrogen": 0}, "what": "one periodic stack of amorphous Mg₀.₆Ti₀.₄O₁.₄ and Si(001), with two interfaces", "formula": "Mg33Ti22O93Si88", "method": "A stack is periodic, with two abrupt interfaces on Si(001), and has no native oxide, interlayer, hydrogen or fixed charge. The insulator has just enough extra anions to take the electrons of the faces' cut bonds. The insulator was melted and quenched between the faces by the learned potential PET-MAD, with every mass set to 25 u, under restraints that keep the channel whole, its back bonds free of anions, the anions apart and the film unpolarised. Then r²SCAN relaxed it for up to about eight steps at one k-point, with the channel's inner planes held, and lined up the two sides by the potentials at their atoms. The insulator's edges are medians over 6 cells of the glass alone, which PET-MAD quenched and r²SCAN relaxed. They are from PBE0 with 1/ε∞ of exact exchange, in one snapshot of PET-MAD's zero-point and 300 K vibrations. The channel's edges are HSE06's at r²SCAN's lattice, with the valence edge raised as spin–orbit coupling raises r²SCAN's. The code is our DFT code, but for the channel's lattice and spin–orbit shift and the glass's ε∞, which are VASP's.", "check_against_measurements": {"summary": "This method failed its check, against internal photoemission from one group on 12 channels and photoemission from seven groups on silicon. Between channels, a change in the insulator's conduction edge over the channel's valence edge was 0.68 eV off (root mean square), where 0.5 was allowed and predicting no change gives 0.70. A change of insulator was 0.69 eV off for electrons, against 0.64, and 0.87 for holes, against 0.92. Without silica, both were about twice as far off as predicting no change. Against internal photoemission, the conduction edges of insulators other than silica lay 0.5 eV too low on silicon, on average, and 0.5 eV too high on germanium. Barriers for holes were 0.7 eV too high on average, and Al₂O₃'s and HfO₂'s on silicon 0.9 to 2.3 eV too high. Nine of the alloy channels weren't compared, SiGe among them. The channel's gap, which the barrier for electrons subtracts, is unchecked, as are the density, the permittivity and the bonds.", "properties": {}}, "caveats": ["The potential feels no long-range field, and it sets where the ions near the interface end up, and so the interface's dipole. Melting eight pairs again in r²SCAN moved their mean barriers by up to 0.7 eV, and the standard errors leave that out.", "A stack has a gap if r²SCAN gives it over 0.3 eV at its one k-point. The others are averaged in, and the mean is unsound if they are the majority.", "By our own rule, a cell is partly crystallised if its cations' strongest Bragg peak is over half a perfect crystal's. Glassy ones have 0.15 to 0.4 of it, and some lie between.", "The hybrid's gaps of these glasses can miss those of real films by about 2 eV either way. Silica's is 9.9 eV against a measured 8.9 (Afanas'ev and Stesmans, 2000)."], "against_photoemission": "This very pair wasn't compared. In the check's MgO on Si, the insulator's conduction edge over the channel's valence edge is 0.80 eV below one group's measured value, and the barrier for holes is 0.31 eV above what follows from that group's gap of the insulator. This design may miss by another amount.", "this_stack": {"electron_barrier_ev": 1.122, "hole_barrier_ev": 3.613, "r2scan_gap_at_one_k_point_ev": 0.704}, "mean_of_all_stacks": {"electron_barrier_ev": 1.045, "hole_barrier_ev": 3.691, "percent_with_a_gap": 90.0}, "partly_crystallised": false, "strongest_bragg_peak_of_the_cations": 0.248, "mean_atom_of_the_channel_faces": {"bonds_to_insulator_anions": 2.0, "bonds_to_insulator_cations": 0.25, "bonds_along_the_face": 0.0, "share_with_under_four_bonds": 0.0}, "largest_force_left_ev_angstrom": 0.056, "quench_ps": 13.8, "structure_from_learned_potential": {"lattice_angstrom": [[10.88, 0.0, 0.0], [0.0, 10.88, 0.0], [0.0, 0.0, 32.25]], "sites_fractional": [["Si", 0.9887, 0.974, 0.4161], ["Si", 0.272, 0.2862, 0.4294], ["Si", 0.0217, 0.5158, 0.4241], ["Si", 0.225, 0.7253, 0.4257], ["Si", 0.5132, 0.0149, 0.426], ["Si", 0.7242, 0.2175, 0.4241], ["Si", 0.5003, 0.4703, 0.4208], ["Si", 0.7761, 0.7765, 0.4237], ["Si", 0.1325, 0.3792, 0.381], ["Si", 0.3675, 0.1269, 0.3857], ["Si", 0.1266, 0.8605, 0.3774], ["Si", 0.3799, 0.6218, 0.3845], ["Si", 0.6265, 0.359, 0.3772], ["Si", 0.8749, 0.1235, 0.3807], ["Si", 0.6241, 0.8758, 0.3822], ["Si", 0.8751, 0.6234, 0.3823], ["Si", 0.0022, 0.2522, 0.3394], ["Si", 0.2499, 0.0001, 0.3396], ["Si", 0.996, 0.7435, 0.3364], ["Si", 0.254, 0.504, 0.3382], ["Si", 0.4928, 0.2409, 0.3376], ["Si", 0.7488, 0.9996, 0.338], ["Si", 0.4996, 0.7488, 0.3399], ["Si", 0.7494, 0.498, 0.3387], ["Si", 0.125, 0.125, 0.2952], ["Si", 0.375, 0.375, 0.2952], ["Si", 0.125, 0.625, 0.2952], ["Si", 0.375, 0.875, 0.2952], ["Si", 0.625, 0.125, 0.2952], ["Si", 0.875, 0.375, 0.2952], ["Si", 0.625, 0.625, 0.2952], ["Si", 0.875, 0.875, 0.2952], ["Si", 0.0, 0.0, 0.253], ["Si", 0.25, 0.25, 0.253], ["Si", 0.0, 0.5, 0.253], ["Si", 0.25, 0.75, 0.253], ["Si", 0.5, 0.0, 0.253], ["Si", 0.75, 0.25, 0.253], ["Si", 0.5, 0.5, 0.253], ["Si", 0.75, 0.75, 0.253], ["Si", 0.125, 0.375, 0.2108], ["Si", 0.375, 0.125, 0.2108], ["Si", 0.125, 0.875, 0.2108], ["Si", 0.375, 0.625, 0.2108], ["Si", 0.625, 0.375, 0.2108], ["Si", 0.875, 0.125, 0.2108], ["Si", 0.625, 0.875, 0.2108], ["Si", 0.875, 0.625, 0.2108], ["Si", 0.0, 0.25, 0.1687], ["Si", 0.25, 0.0, 0.1687], ["Si", 0.0, 0.75, 0.1687], ["Si", 0.25, 0.5, 0.1687], ["Si", 0.5, 0.25, 0.1687], ["Si", 0.75, 0.0, 0.1687], ["Si", 0.5, 0.75, 0.1687], ["Si", 0.75, 0.5, 0.1687], ["Si", 0.125, 0.125, 0.1265], ["Si", 0.375, 0.375, 0.1265], ["Si", 0.125, 0.625, 0.1265], ["Si", 0.375, 0.875, 0.1265], ["Si", 0.625, 0.125, 0.1265], ["Si", 0.875, 0.375, 0.1265], ["Si", 0.625, 0.625, 0.1265], ["Si", 0.875, 0.875, 0.1265], ["Si", 0.0012, 0.9969, 0.0824], ["Si", 0.253, 0.2477, 0.0852], ["Si", 0.9965, 0.5041, 0.0836], ["Si", 0.2443, 0.7548, 0.0829], ["Si", 0.4983, 0.003, 0.0833], ["Si", 0.7457, 0.2529, 0.0826], ["Si", 0.5022, 0.4985, 0.0844], ["Si", 0.7542, 0.7484, 0.0857], ["Si", 0.1268, 0.3759, 0.0457], ["Si", 0.373, 0.1264, 0.0396], ["Si", 0.1243, 0.8739, 0.0355], ["Si", 0.3742, 0.6267, 0.045], ["Si", 0.6236, 0.3782, 0.038], ["Si", 0.8701, 0.1244, 0.0419], ["Si", 0.6312, 0.8753, 0.0455], ["Si", 0.8762, 0.6326, 0.0397], ["Si", 0.0178, 0.2353, 0.0053], ["Si", 0.2306, 0.0251, 0.9941], ["Si", 0.9744, 0.7717, 0.9912], ["Si", 0.2648, 0.4872, 0.0045], ["Si", 0.4731, 0.2739, 0.9967], ["Si", 0.7649, 0.9802, 0.9997], ["Si", 0.5156, 0.7384, 0.0061], ["Si", 0.7256, 0.5351, 0.9989], ["O", 0.9925, 0.1879, 0.5198], ["O", 0.9325, 0.9112, 0.8461], ["O", 0.457, 0.3955, 0.8238], ["Mg", 0.6352, 0.6035, 0.9182], ["Mg", 0.0189, 0.029, 0.6529], ["O", 0.7688, 0.2942, 0.9047], ["Ti", 0.5578, 0.0317, 0.833], ["Ti", 0.3791, 0.8562, 0.505], ["O", 0.8279, 0.2945, 0.5748], ["O", 0.3312, 0.03, 0.7317], ["Mg", 0.2651, 0.813, 0.8357], ["O", 0.4395, 0.8832, 0.8181], ["Mg", 0.3439, 0.3908, 0.6965], ["O", 0.2193, 0.4049, 0.6459], ["Ti", 0.95, 0.8728, 0.5859], ["O", 0.3615, 0.3803, 0.9859], ["Mg", 0.7484, 0.5589, 0.8241], ["O", 0.8917, 0.7901, 0.6396], ["Ti", 0.1466, 0.5776, 0.9114], ["O", 0.2727, 0.0054, 0.948], ["O", 0.2723, 0.4913, 0.8845], ["O", 0.8857, 0.1467, 0.6618], ["O", 0.1947, 0.9747, 0.8609], ["O", 0.5838, 0.1064, 0.6771], ["O", 0.8941, 0.8211, 0.7583], ["Ti", 0.0365, 0.7178, 0.6617], ["O", 0.1189, 0.4229, 0.5572], ["O", 0.0867, 0.0382, 0.783], ["Ti", 0.7142, 0.7291, 0.6198], ["O", 0.9615, 0.4532, 0.4654], ["O", 0.9527, 0.6046, 0.6937], ["O", 0.0054, 0.7213, 0.9452], ["O", 0.6336, 0.8846, 0.617], ["O", 0.7292, 0.5135, 0.5269], ["O", 0.8758, 0.0184, 0.5976], ["Mg", 0.1494, 0.3528, 0.8631], ["O", 0.592, 0.3822, 0.5935], ["Mg", 0.8198, 0.2381, 0.8524], ["O", 0.3805, 0.6647, 0.8287], ["O", 0.4742, 0.818, 0.9658], ["O", 0.9563, 0.3813, 0.6483], ["O", 0.7571, 0.4859, 0.7304], ["O", 0.5371, 0.1202, 0.7831], ["O", 0.7663, 0.2739, 0.4688], ["O", 0.4952, 0.4918, 0.9096], ["O", 0.4274, 0.8184, 0.672], ["Ti", 0.16, 0.3819, 0.766], ["O", 0.2402, 0.2434, 0.9026], ["Mg", 0.8183, 0.4786, 0.6688], ["O", 0.7862, 0.5583, 0.615], ["O", 0.1152, 0.1276, 0.9877], ["O", 0.4268, 0.2945, 0.6474], ["Ti", 0.1925, 0.4963, 0.5982], ["Mg", 0.3269, 0.0736, 0.8941], ["O", 0.1185, 0.4594, 0.8124], ["Mg", 0.4321, 0.7059, 0.5733], ["O", 0.3222, 0.0371, 0.6385], ["Ti", 0.7131, 0.9936, 0.5797], ["O", 0.2462, 0.2453, 0.7891], ["Mg", 0.3726, 0.3565, 0.9219], ["Mg", 0.2679, 0.9158, 0.6825], ["O", 0.0079, 0.367, 0.7412], ["Mg", 0.9597, 0.7742, 0.8883], ["O", 0.1585, 0.7688, 0.7006], ["Mg", 0.7458, 0.1679, 0.6949], ["Mg", 0.0758, 0.3465, 0.5046], ["O", 0.6853, 0.0227, 0.9583], ["O", 0.8809, 0.8841, 0.4388], ["O", 0.0919, 0.1669, 0.6186], ["Ti", 0.9436, 0.2431, 0.6197], ["Ti", 0.586, 0.8958, 0.9309], ["Mg", 0.7779, 0.4513, 0.4718], ["Mg", 0.0807, 0.4475, 0.6855], ["Ti", 0.7409, 0.4425, 0.5763], ["O", 0.1594, 0.7547, 0.7877], ["O", 0.0316, 0.4673, 0.8983], ["O", 0.6851, 0.3304, 0.6687], ["O", 0.4614, 0.7078, 0.7498], ["Mg", 0.2525, 0.2123, 0.6439], ["O", 0.4777, 0.5285, 0.6847], ["Mg", 0.5938, 0.4071, 0.7169], ["Mg", 0.6202, 0.6352, 0.4975], ["O", 0.0098, 0.1791, 0.8639], ["O", 0.1063, 0.0054, 0.7044], ["O", 0.3916, 0.3784, 0.4388], ["Mg", 0.6469, 0.1743, 0.9162], ["Ti", 0.192, 0.1105, 0.7396], ["O", 0.6221, 0.114, 0.4367], ["O", 0.352, 0.8589, 0.5621], ["Mg", 0.0687, 0.87, 0.7502], ["O", 0.6029, 0.5138, 0.4545], ["O", 0.609, 0.6303, 0.988], ["Ti", 0.4403, 0.5288, 0.8577], ["O", 0.0752, 0.0244, 0.4527], ["Mg", 0.8274, 0.8687, 0.5041], ["O", 0.6811, 0.7102, 0.6826], ["Mg", 0.8837, 0.4001, 0.9281], ["Ti", 0.53, 0.7471, 0.8066], ["Ti", 0.4225, 0.2478, 0.8001], ["O", 0.2659, 0.7897, 0.4691], ["O", 0.6081, 0.1165, 0.5956], ["O", 0.5032, 0.2357, 0.9492], ["O", 0.4828, 0.7291, 0.5143], ["O", 0.6642, 0.8832, 0.8198], ["Ti", 0.083, 0.0529, 0.5084], ["O", 0.4639, 0.9612, 0.4701], ["Ti", 0.8164, 0.8127, 0.808], ["Mg", 0.4962, 0.9766, 0.642], ["O", 0.9929, 0.9113, 0.5308], ["Mg", 0.8036, 0.6784, 0.7287], ["O", 0.769, 0.2307, 0.7494], ["O", 0.2272, 0.4986, 0.7317], ["O", 0.4582, 0.3075, 0.7395], ["O", 0.1306, 0.7055, 0.8736], ["Mg", 0.0892, 0.1817, 0.9253], ["O", 0.0935, 0.8907, 0.6182], ["O", 0.1976, 0.2633, 0.4709], ["O", 0.2251, 0.041, 0.5323], ["O", 0.9816, 0.2883, 0.9605], ["O", 0.6838, 0.1135, 0.8554], ["O", 0.5953, 0.6176, 0.85], ["O", 0.5694, 0.6536, 0.6083], ["O", 0.7924, 0.8048, 0.5671], ["Mg", 0.2406, 0.9754, 0.5883], ["O", 0.208, 0.2523, 0.7087], ["O", 0.8192, 0.393, 0.8153], ["O", 0.3447, 0.5569, 0.587], ["O", 0.1004, 0.621, 0.6238], ["O", 0.5049, 0.9858, 0.8933], ["O", 0.7054, 0.6887, 0.7823], ["Mg", 0.4823, 0.128, 0.7255], ["O", 0.8865, 0.6755, 0.8385], ["O", 0.8716, 0.883, 0.9846], ["Mg", 0.4763, 0.4938, 0.6221], ["Mg", 0.0657, 0.6336, 0.821], ["O", 0.4203, 0.1517, 0.8464], ["Ti", 0.5143, 0.6966, 0.6951], ["O", 0.6821, 0.7801, 0.9133], ["O", 0.7407, 0.7394, 0.4713], ["Mg", 0.2645, 0.6763, 0.7463], ["Ti", 0.5771, 0.2463, 0.6333], ["O", 0.7722, 0.5188, 0.9517], ["O", 0.74, 0.0203, 0.5251], ["Ti", 0.8441, 0.3668, 0.7604], ["Mg", 0.8147, 0.1888, 0.5202], ["O", 0.204, 0.5573, 0.9657], ["Ti", 0.0555, 0.0302, 0.8386], ["O", 0.1211, 0.622, 0.4387]]}, "structure_after_r2scan": {"lattice_angstrom": [[10.88, 0.0, 0.0], [0.0, 10.88, 0.0], [0.0, 0.0, 32.25]], "sites_fractional": [["Si", 0.9848, 0.9756, 0.4141], ["Si", 0.272, 0.2879, 0.4279], ["Si", 0.0231, 0.517, 0.4244], ["Si", 0.2242, 0.7286, 0.4248], ["Si", 0.5158, 0.0176, 0.4246], ["Si", 0.7254, 0.2206, 0.4225], ["Si", 0.4984, 0.4714, 0.4185], ["Si", 0.7749, 0.7771, 0.4219], ["Si", 0.1314, 0.3804, 0.3809], ["Si", 0.3674, 0.1273, 0.3857], ["Si", 0.1264, 0.8628, 0.377], ["Si", 0.3788, 0.6248, 0.3843], ["Si", 0.6262, 0.3606, 0.3759], ["Si", 0.8738, 0.1257, 0.3793], ["Si", 0.6235, 0.8766, 0.3815], ["Si", 0.875, 0.6228, 0.3824], ["Si", 0.003, 0.2535, 0.3388], ["Si", 0.2508, 0.0009, 0.3391], ["Si", 0.9964, 0.7437, 0.3363], ["Si", 0.2535, 0.5047, 0.3381], ["Si", 0.4924, 0.2402, 0.3371], ["Si", 0.7483, 0.9998, 0.3373], ["Si", 0.4991, 0.7493, 0.3392], ["Si", 0.75, 0.4983, 0.3381], ["Si", 0.125, 0.125, 0.2952], ["Si", 0.375, 0.375, 0.2952], ["Si", 0.125, 0.625, 0.2952], ["Si", 0.375, 0.875, 0.2952], ["Si", 0.625, 0.125, 0.2952], ["Si", 0.875, 0.375, 0.2952], ["Si", 0.625, 0.625, 0.2952], ["Si", 0.875, 0.875, 0.2952], ["Si", 0.0, 0.0, 0.253], ["Si", 0.25, 0.25, 0.253], ["Si", 0.0, 0.5, 0.253], ["Si", 0.25, 0.75, 0.253], ["Si", 0.5, 0.0, 0.253], ["Si", 0.75, 0.25, 0.253], ["Si", 0.5, 0.5, 0.253], ["Si", 0.75, 0.75, 0.253], ["Si", 0.125, 0.375, 0.2108], ["Si", 0.375, 0.125, 0.2108], ["Si", 0.125, 0.875, 0.2108], ["Si", 0.375, 0.625, 0.2108], ["Si", 0.625, 0.375, 0.2108], ["Si", 0.875, 0.125, 0.2108], ["Si", 0.625, 0.875, 0.2108], ["Si", 0.875, 0.625, 0.2108], ["Si", 0.0, 0.25, 0.1687], ["Si", 0.25, 0.0, 0.1687], ["Si", 0.0, 0.75, 0.1687], ["Si", 0.25, 0.5, 0.1687], ["Si", 0.5, 0.25, 0.1687], ["Si", 0.75, 0.0, 0.1687], ["Si", 0.5, 0.75, 0.1687], ["Si", 0.75, 0.5, 0.1687], ["Si", 0.125, 0.125, 0.1265], ["Si", 0.375, 0.375, 0.1265], ["Si", 0.125, 0.625, 0.1265], ["Si", 0.375, 0.875, 0.1265], ["Si", 0.625, 0.125, 0.1265], ["Si", 0.875, 0.375, 0.1265], ["Si", 0.625, 0.625, 0.1265], ["Si", 0.875, 0.875, 0.1265], ["Si", 0.0005, 0.997, 0.082], ["Si", 0.2529, 0.2483, 0.0846], ["Si", 0.9956, 0.5065, 0.0837], ["Si", 0.2446, 0.7535, 0.083], ["Si", 0.5003, 0.0026, 0.0833], ["Si", 0.7442, 0.2534, 0.0829], ["Si", 0.5019, 0.4989, 0.0844], ["Si", 0.7539, 0.7492, 0.0852], ["Si", 0.1257, 0.3801, 0.0457], ["Si", 0.3785, 0.1272, 0.039], ["Si", 0.1239, 0.8708, 0.0352], ["Si", 0.3744, 0.6266, 0.0446], ["Si", 0.6227, 0.3789, 0.0378], ["Si", 0.8662, 0.125, 0.0417], ["Si", 0.6312, 0.8757, 0.0443], ["Si", 0.8767, 0.6346, 0.0385], ["Si", 0.0158, 0.2377, 0.0069], ["Si", 0.2327, 0.0239, 0.9969], ["Si", 0.9742, 0.774, 0.9898], ["Si", 0.2649, 0.488, 0.004], ["Si", 0.4739, 0.2764, 0.9954], ["Si", 0.7652, 0.9803, 0.9984], ["Si", 0.5146, 0.7385, 0.0053], ["Si", 0.725, 0.5351, 0.9993], ["O", 0.0002, 0.1778, 0.5236], ["O", 0.9401, 0.9167, 0.8404], ["O", 0.4557, 0.3978, 0.8206], ["Mg", 0.6361, 0.6035, 0.9206], ["Mg", 0.0279, 0.0491, 0.6436], ["O", 0.7774, 0.292, 0.9025], ["Ti", 0.5596, 0.0318, 0.8311], ["Ti", 0.3728, 0.8695, 0.504], ["O", 0.8384, 0.3139, 0.5673], ["O", 0.3391, 0.0409, 0.7246], ["Mg", 0.2691, 0.8172, 0.8336], ["O", 0.445, 0.8834, 0.8177], ["Mg", 0.3535, 0.3962, 0.6961], ["O", 0.2356, 0.4342, 0.6463], ["Ti", 0.9644, 0.8611, 0.5856], ["O", 0.3613, 0.3816, 0.9841], ["Mg", 0.7541, 0.5612, 0.8221], ["O", 0.9043, 0.789, 0.6394], ["Ti", 0.1495, 0.5813, 0.9104], ["O", 0.2518, 0.0253, 0.9469], ["O", 0.2747, 0.4961, 0.8834], ["O", 0.905, 0.1802, 0.6467], ["O", 0.1979, 0.9819, 0.8574], ["O", 0.5975, 0.1113, 0.6721], ["O", 0.9006, 0.8216, 0.7538], ["Ti", 0.044, 0.7133, 0.6599], ["O", 0.1042, 0.399, 0.5636], ["O", 0.0997, 0.0387, 0.7768], ["Ti", 0.7141, 0.727, 0.6164], ["O", 0.9651, 0.4554, 0.4665], ["O", 0.9663, 0.5981, 0.6911], ["O", 0.0084, 0.7271, 0.9432], ["O", 0.6414, 0.887, 0.6146], ["O", 0.7244, 0.5254, 0.524], ["O", 0.8882, 0.006, 0.5971], ["Mg", 0.1342, 0.3477, 0.865], ["O", 0.5912, 0.3859, 0.5887], ["Mg", 0.8233, 0.2377, 0.8495], ["O", 0.3811, 0.6657, 0.8245], ["O", 0.4673, 0.817, 0.965], ["O", 0.9857, 0.401, 0.64], ["O", 0.7693, 0.4829, 0.725], ["O", 0.5434, 0.12, 0.7807], ["O", 0.7717, 0.2768, 0.467], ["O", 0.5, 0.495, 0.9061], ["O", 0.433, 0.8208, 0.6689], ["Ti", 0.166, 0.3884, 0.7684], ["O", 0.2447, 0.2469, 0.9006], ["Mg", 0.8371, 0.4762, 0.6635], ["O", 0.7904, 0.5618, 0.6123], ["O", 0.1202, 0.1298, 0.9972], ["O", 0.4344, 0.3016, 0.6437], ["Ti", 0.1862, 0.5033, 0.5977], ["Mg", 0.3298, 0.0769, 0.8909], ["O", 0.1196, 0.4625, 0.8142], ["Mg", 0.4291, 0.7059, 0.5693], ["O", 0.3362, 0.0432, 0.6345], ["Ti", 0.7276, 0.9913, 0.578], ["O", 0.2559, 0.2476, 0.7826], ["Mg", 0.376, 0.3627, 0.9201], ["Mg", 0.2705, 0.9199, 0.6762], ["O", 0.0167, 0.3663, 0.7413], ["Mg", 0.9702, 0.7826, 0.8852], ["O", 0.1665, 0.7729, 0.6976], ["Mg", 0.7681, 0.1755, 0.6838], ["Mg", 0.0769, 0.3404, 0.5051], ["O", 0.6865, 0.0233, 0.9565], ["O", 0.8804, 0.8833, 0.4368], ["O", 0.1198, 0.1748, 0.61], ["Ti", 0.9817, 0.2737, 0.6052], ["Ti", 0.5802, 0.8979, 0.9309], ["Mg", 0.7777, 0.4564, 0.4701], ["Mg", 0.0964, 0.424, 0.6865], ["Ti", 0.7389, 0.4511, 0.5724], ["O", 0.1636, 0.7593, 0.7851], ["O", 0.0321, 0.4721, 0.8987], ["O", 0.6956, 0.3366, 0.662], ["O", 0.4691, 0.7121, 0.7473], ["Mg", 0.2707, 0.2141, 0.6408], ["O", 0.4835, 0.5328, 0.6815], ["Mg", 0.604, 0.411, 0.7105], ["Mg", 0.6097, 0.641, 0.4939], ["O", 0.0133, 0.1911, 0.8507], ["O", 0.1104, 0.0155, 0.697], ["O", 0.3909, 0.3801, 0.4372], ["Mg", 0.6531, 0.1754, 0.9156], ["Ti", 0.1977, 0.117, 0.7325], ["O", 0.6236, 0.1177, 0.4356], ["O", 0.3699, 0.8693, 0.5631], ["Mg", 0.0751, 0.8733, 0.7459], ["O", 0.601, 0.5149, 0.4523], ["O", 0.6089, 0.631, 0.9862], ["Ti", 0.4405, 0.532, 0.8546], ["O", 0.0622, 0.033, 0.4522], ["Mg", 0.8312, 0.8601, 0.5037], ["O", 0.6853, 0.7125, 0.6796], ["Mg", 0.8898, 0.3946, 0.9292], ["Ti", 0.537, 0.7474, 0.8041], ["Ti", 0.4291, 0.2487, 0.7965], ["O", 0.2602, 0.8008, 0.4674], ["O", 0.6306, 0.1244, 0.5912], ["O", 0.5061, 0.2394, 0.9476], ["O", 0.4703, 0.7323, 0.5104], ["O", 0.6696, 0.8848, 0.8145], ["Ti", 0.0831, 0.0402, 0.5073], ["O", 0.4661, 0.9654, 0.469], ["Ti", 0.8234, 0.8146, 0.8037], ["Mg", 0.504, 0.9762, 0.639], ["O", 0.9985, 0.8984, 0.529], ["Mg", 0.8107, 0.6769, 0.7249], ["O", 0.7856, 0.2255, 0.7408], ["O", 0.2372, 0.4999, 0.7337], ["O", 0.4726, 0.3098, 0.7357], ["O", 0.1368, 0.7104, 0.8718], ["Mg", 0.1282, 0.1687, 0.9357], ["O", 0.1071, 0.9029, 0.6137], ["O", 0.1992, 0.2665, 0.4701], ["O", 0.236, 0.0178, 0.5237], ["O", 0.9944, 0.278, 0.9589], ["O", 0.685, 0.1123, 0.8544], ["O", 0.5956, 0.6201, 0.8448], ["O", 0.5697, 0.6533, 0.6039], ["O", 0.7994, 0.7984, 0.5663], ["Mg", 0.2524, 0.9862, 0.5843], ["O", 0.2111, 0.2603, 0.7008], ["O", 0.8131, 0.3911, 0.8109], ["O", 0.3374, 0.5554, 0.5813], ["O", 0.0992, 0.644, 0.6127], ["O", 0.5016, 0.9887, 0.8925], ["O", 0.7144, 0.6871, 0.7788], ["Mg", 0.4994, 0.1315, 0.722], ["O", 0.8928, 0.6797, 0.8358], ["O", 0.8737, 0.8871, 0.9819], ["Mg", 0.4675, 0.4906, 0.6185], ["Mg", 0.0726, 0.6396, 0.8195], ["O", 0.4227, 0.1523, 0.8427], ["Ti", 0.5195, 0.6997, 0.6923], ["O", 0.6711, 0.7805, 0.9117], ["O", 0.7381, 0.74, 0.4695], ["Mg", 0.2721, 0.6801, 0.7452], ["Ti", 0.5859, 0.2499, 0.6283], ["O", 0.7732, 0.513, 0.9522], ["O", 0.7544, 0.0168, 0.5233], ["Ti", 0.8488, 0.3635, 0.7568], ["Mg", 0.8199, 0.1892, 0.5181], ["O", 0.2052, 0.5583, 0.9647], ["Ti", 0.0621, 0.038, 0.8323], ["O", 0.1229, 0.6233, 0.4384]]}, "definitions": "The barrier for holes is the channel's valence edge less the insulator's, and that for electrons is the insulator's conduction edge less the channel's. By our own rule, the glass's valence edge passes over one filled level for every 20 anions, which in oxides usually puts it 0.2 to 0.7 eV under the highest, and with nitrogen can put it further. Its conduction edge passes over up to as many empty levels that are spread over fewer than ten atoms.", "run_times": ["r²SCAN and HSE06 on the channel's crystal in our DFT code (8 atoms): 26 s on 16 vCPUs (Intel Xeon).", "melt, quench and vibrations of the glass with PET-MAD, 6 runs (120 atoms): 4,976 to 8,808 s each on 4 vCPUs (AMD EPYC).", "r²SCAN relaxation of the glass in our DFT code, 6 runs (120 atoms): 245 to 860 s each on 16 vCPUs (AMD EPYC, Intel Xeon).", "levels of the glass in our DFT code, once with HSE06 and twice with dielectric-dependent PBE0, 6 runs (120 atoms): 356 to 1,437 s each on 16 vCPUs (AMD EPYC, Intel Xeon).", "melt and quench of the insulator on the channel with PET-MAD, 10 runs (236 atoms): 998 to 1,651 s each on 16 vCPUs (AMD EPYC, Intel Xeon).", "r²SCAN relaxation of the stack in our DFT code, 10 runs (236 atoms): 162 to 454 s each on 16 vCPUs (Intel Xeon)."]}